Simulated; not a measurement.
{"formula": "Cs3U3NpS8", "space_group": "R-3m", "property": "orbital make-up of the electronic states", "method": {"name": "r²SCAN+rVV10, with Löwdin's projections of the states", "program": "our DFT code", "known_error": "In our tests on 61 crystals, our DFT code and VASP agreed within 0.05 eV on a centre and 1 point on a share nine times in ten, but another choice of orbitals often changes a share by 10 to 60% of itself, and typically moves a centre by 0.1 eV, or by 0.3 for an early metal's d and 0.7 for a metal's p."}, "notes": ["Our DFT code projects the states on free atoms' orbitals, made orthogonal by Löwdin's method, and our own script averages over energy, so counts and shares are approximate.", "A shell's centre is the mean energy of the middle 80% of its filled states, over all its element's atoms, and its marks are the means around their 10% and 90% points. Its count includes its share of the bonds, so a formally empty shell has one too.", "Energies are from the Fermi level, and states are counted down to −12 eV, or −17 for Cs 5p, U 6d, Np 6d and S 3p. A shell may have gaps between its marks, so its centre is a mean and needn't be a level. Weight in a distant band can pull a mark far out, and the centre too.", "In reality the 5f states of U and Np are much changed by spin–orbit coupling and by correlation, which are left out, so their figures are only a rough guide.", "Densities of states are of both spins, and are converged to about 5%, except beside narrow peaks and in dips. Those at the Fermi level are averaged over about 0.1 eV, so beside a steep edge they take in its tail.", "The empty d shell of Cs isn't projected on, though those of Ca, Sr and Ba are. So the other atoms' figures take in part of that weight, and can read up to about a fifth higher than they would beside one of those three.", "The rest of the states lies in shells that aren't named, such as most elements' outer s, or in no orbital, as between the atoms. Most metals' empty p shells aren't projected on, so their neighbours' counts and shares take in part of that weight.", "The d shells of U and Np are wide enough to take in part of the neighbours' states, so their weight in the filled states and at the Fermi level can be too high.", "These states are calculated without spin–orbit coupling, which would split Cs 5p.", "The remaining notes are on the crystal's structure and ground state.", "A partly filled 5f shell has several states in r²SCAN, and a calculation can end in one that is up to 0.1 eV per atom above the lowest, with another gap and another ranking of the magnetic orders.", "The ground state's moments on uranium and neptunium are the spins alone, without the orbital moments that spin–orbit coupling brings. The real moments on uranium and neptunium, and their order, may be quite different, or they may vanish.", "r²SCAN puts the filled 5f levels of uranium and neptunium too high and the empty ones too low, which can close a gap, and then makes its magnetic order unreliable.", "r²SCAN+rVV10 can give a metal moments that are too large, or that the real one lacks, and can choose the wrong order."], "caution": "The crystal's structure or ground state is in some doubt; see the notes after the results.", "values": {"filled_shells": {"Cs 5p": {"electrons_per_atom": 6.0, "centre_eV": -10.09, "lower_mark_eV": -10.6, "upper_mark_eV": -9.8}, "U 6d": {"electrons_per_atom": 2.1, "centre_eV": null, "lower_mark_eV": null, "upper_mark_eV": -2.4}, "U 5f": {"electrons_per_atom": 3.0, "centre_eV": -0.89, "lower_mark_eV": -3.2, "upper_mark_eV": -0.3}, "Np 6d": {"electrons_per_atom": 2.0, "centre_eV": null, "lower_mark_eV": null, "upper_mark_eV": -3.0}, "Np 5f": {"electrons_per_atom": 4.1, "centre_eV": -1.17, "lower_mark_eV": -2.7, "upper_mark_eV": -0.9}, "S 3p": {"electrons_per_atom": 4.7, "centre_eV": -3.71, "lower_mark_eV": -4.8, "upper_mark_eV": -2.9}}, "states_at_the_fermi_level_per_eV_per_atom": 0.25, "mean_states_per_eV_per_atom_in_ranges_from_the_fermi_level": {"−1.5 to 0 eV": 0.53, "−0.3 to 0 eV": 0.29, "0 to 0.3 eV": 0.21, "0 to 1.5 eV": 0.87}, "shares_at_the_fermi_level_percent": {"U 5f": 64, "U 6d": 14, "S 3p": 11, "Np 6d": 4, "Np 5f": 3, "the rest": 5}, "states_at_the_fermi_level_per_eV_per_atom_of_its_element": {"U 6d": 0.17, "U 5f": 0.78, "Np 6d": 0.15, "Np 5f": 0.095, "S 3p": 0.049}}, "structure": {"cell": {"a": 8.222, "c": 24.323}, "sites": [["Cs", "9d", 0.5, 0, 0.5], ["U", "9e", 0.5, 0, 0], ["Np", "3a", 0, 0, 0], ["S", "6c", 0, 0, 0.2722], ["S", "18h", 0.1652, 0.8348, 0.6064]], "relaxed_in": "r²SCAN+rVV10", "starting_structure": "a calculated one from the Alexandria database"}, "ground_state": {"method": "r²SCAN+rVV10", "program": "our DFT code", "energy_above_hull_meV_per_atom": 0, "magnetic_order": "ferromagnetic", "kind_of_order_is_decided_in_this_method": false}, "notes_on_the_results": {"notes": ["Part of U 6d lies far down, among the s bands, which pull its lower mark down to −13.5 eV, and can pull its centre too, which comes out at −5.33 eV, so neither is given as a value.", "Part of Np 6d lies far down, among the s bands, which pull its lower mark down to −13.4 eV, and can pull its centre too, which comes out at −5.30 eV, so neither is given as a value.", "Within 1.5 eV of the Fermi level the density of states, per eV and atom and averaged over about 0.1 eV, is highest (1.90) at the upper end of that range. Unaveraged, it is under 0.002, as in a gap or a very light band, from about −2.63 to −1.18 eV.", "The remaining notes are on the crystal's structure and ground state.", "The magnetic order is undecided, since the lowest states are too close to rank with confidence."]}, "run_times": {"this_property": ["Our DFT code, r²SCAN+rVV10 single point with density of states (15 atoms, 5×5×5 k-mesh, 10×10×10 k-mesh for the density of states, spin-polarised): 2.5 min on 16 vCPUs (Intel Xeon)."]}}